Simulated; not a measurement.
{"formula": "SrCa6Ag2", "space_group": "C2/m", "property": "surface energy and work function", "of": {"face": "(0 0 1)", "termination": "half a plane of Sr, with Ca at 1.66 Å beneath it as cut"}, "method": {"name": "r²SCAN on a slab", "program": "dft", "known_error": "In our r²SCAN tests, work functions were 0.2 eV too low on average and up to 0.7 (37 faces of 16 crystals), and five elements' mean surface energies within 21% of measurement; compounds' are untested."}, "notes": ["The surface stress is rough: in our test on one face of a metal, it went from 0.8 to 1.9 N/m with the mesh and the thickness.", "The cut leaves half of one plane on each side, and a face that ends in a whole plane can have very different values.", "The cut breaks 18.0 Sr–Ca (3.99 to 4.08 Å), 7.2 Ca–Ca (3.99 Å) and 3.6 Sr–Ag (3.84 Å) bonds per nm², for the two new faces together.", "The slab is bare and stoichiometric. A learned potential (PET-OMat) chose its cut and starting positions, from which r²SCAN relaxed it. A reconstruction may have been missed, and no other thickness was tried."], "values": {"surface_energy_J_per_m2": 0.49, "work_function_eV": 2.61, "tensile_surface_stress_averaged_over_directions_N_per_m": 0.3, "outer_atoms_move_out_from_slab_middle_A": {"Sr": -0.21}}, "structure": {"cell": {"a": 13.42, "b": 4.132, "c": 12.413, "beta": 106.47}, "sites": [["Sr", "2a", 0, 0, 0], ["Ca", "4i", 0.1552, 0, 0.5501], ["Ca", "4i", 0.2412, 0, 0.8603], ["Ca", "4i", 0.485, 0, 0.7139], ["Ag", "4i", 0.1915, 0, 0.2954]], "relaxed_in": "r²SCAN", "starting_structure": "a calculated one from the Alexandria database", "slab": {"atoms": 18, "thickness_A": 11.9, "surface_cell": {"a": 4.13, "b": 13.42, "gamma": 90.0}}}, "ground_state": {"method": "r²SCAN", "program": "dft", "energy_above_hull_meV_per_atom": 17, "magnetic_order": "none"}, "notes_on_the_results": {"notes": ["Another cut of this face gives 0.5 J/m², as the mean of its two sides."]}, "run_times": {"this_property": ["The learned potential PET-OMat, first guess at the structure, which DFT may not use (9 atoms): 9 s on 4 vCPUs (AMD EPYC).", "The learned potential PET-OMat, screening and relaxations of candidate slabs, 3 runs (at most 112 atoms): from 24 s (1 face) to 6.0 min (16 faces) on 16 vCPUs (AMD EPYC), summing to 7.3 min.", "r²SCAN relaxation in a fixed cell, 5 runs (cell with vacuum): from 20 s (18 atoms, 27 k-points, 4 steps) to 2.1 min (45 atoms, 9 k-points, 4 steps) on 16 vCPUs, summing to 6.3 min.", "r²SCAN single point, 9 runs: from 26 s (18 atoms, 70 k-points, cell with vacuum) to 3.5 min (18 atoms, 420 k-points) on 16 vCPUs, summing to 13 min.", "Together these used 7.0 vCPU-hours.", "These runs were for 5 cuts of its faces together."]}}